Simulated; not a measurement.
{"formula": "BaCuAl2", "space_group": "Cmcm", "property": "optical response and colour of a metal", "method": {"name": "r²SCAN", "program": "dft", "known_error": "In our tests on 21 metals, its reflectance near 633 nm missed the measured one by 4 percentage points in the median, but by 19 to 28 in copper, TiN and AuAl₂, and in an earlier test by 38 in VN."}, "notes": ["The spectrum is that of independent particles, without local fields or spin–orbit coupling. The free electrons' damping isn't calculated, but taken as 0.1 eV. The transitions between bands are smeared by 0.1 eV, and their lifetimes, which would smooth peaks and dips, are left out.", "A reflectance is a flat surface's at normal incidence, and the colour is that of its mirror reflection in daylight. They and ε are means over polarisations. The film is free-standing and has that mean ε, and the sunlight is AM1.5G. The sphere is far smaller than the wavelength, and a value for a range is a mean over photon energy. The dip is the lowest clear local minimum from 390 to 750 nm, and its place is only rough.", "r²SCAN puts the filled d bands of Cu too high, so any transitions from them begin too low, in a true metal by some tenths of an eV.", "The lowest plasmon is taken as the first energy at which ε₁ rises through zero with an ε₂ under 2, or under 5 if that zero is sharp. The strongest peak of energy loss can lie far higher. Over 8 eV ε₁ often grazes zero, so the plasmon can be many eV wide, and another zero could have counted. Its energy hasn't been tested against measurement."], "values": {"unscreened_plasma_energy_of_free_electrons_eV": 4.13, "least_unscreened_plasma_energy_over_polarisations_eV": 3.29, "polarisation_of_plasmon_and_onset": "along c", "lowest_plasmon_eV": 10.68, "interband_onset_eV": null, "reflectance_percent": {"450 nm": 47, "550 nm": 46, "633 nm": 50, "650 nm": 49}, "permittivity_at_633_nm": {"ε1": 1.7, "ε2": 17}, "dip_in_reflectance": {"wavelength_nm": 740, "reflectance_percent": 46}, "interband_ε2": {"0.5 eV": 37, "0.75 eV": 24, "1 eV": 21, "1.25 eV": 16, "1.5 eV": 14, "2 eV": 17, "3 eV": 14, "5 eV": 5.5}, "colour_CIELAB": {"L*": 75, "a*": 2, "b*": 1, "C*": 2}, "sunlight_absorbed_by_an_opaque_piece_percent": 46, "daylight_through_a_10_nm_film_percent": 30, "width_of_hyperbolic_range_eV": 0.0, "absorption_of_a_small_sphere_in_water_um2_per_um3": {"400 to 700 nm": 17, "700 to 1350 nm": 7.9}, "mean_interband_ε2_from_800_to_2500_nm": 21}, "structure": {"cell": {"a": 4.172, "b": 12.51, "c": 7.293}, "sites": [["Ba", "4c", 0, 0.0388, 0.25], ["Cu", "4c", 0, 0.765, 0.25], ["Al", "8f", 0, 0.3101, 0.0666]], "relaxed_in": "r²SCAN", "starting_structure": "a calculated one from the Alexandria database"}, "ground_state": {"method": "r²SCAN", "program": "dft", "energy_above_hull_meV_per_atom": 0, "magnetic_order": "none"}, "notes_on_the_results": {"notes": ["The free electrons' plasma energy is 4.13 eV (4.4 along a, 3.3 along b and 4.6 along c). The plasmon is given for light polarised along c, where the crystal conducts best. That polarisation's ε₁ first rises through zero at 1.59 eV, but with an ε₂ of 10 that is too damped to count as a plasmon. The lowest zero that is sharp, or has little loss, is the plasmon at 10.68 eV.", "For light polarised along c, the ε₂ of the transitions between bands is already over 1 at 0.3 eV, the lowest energy that is looked at, so no onset is given. A clear window, in which it stays under 1 just above the plasmon, is looked for only where the plasmon lies under 5 eV.", "At 633 nm, by axis, ε is −1.6 + 19i along a, 2.1 + 14i along b and 4.7 + 19i along c. Depending on the polarisation, it reflects 54% along a, 46% along b and 49% along c, a contrast of 8 points.", "The absorption of a small sphere of it in water has no strong, clear peak between 0.5 and 5 eV, but rises to 104 μm² per μm³ by 5 eV. The sphere's plasmon needs ε₁ near −3.5 and a small ε₂.", "From 0.82 eV to 3.39 eV, ε₁ is negative for one polarisation and positive for another, and that is the widest of several such stretches. But to count as hyperbolic it has to be larger in size than ε₂ in both, and no such range is 0.05 eV wide. Within that stretch it comes nearest at 1.49 eV, where ε is −1.4 + 18i along a, 4.5 + 14i along b and −3.6 + 11i along c."]}, "run_times": {"this_property": ["r²SCAN single point with independent-particle optics (8 atoms, 324 k-points, 64 empty bands, k·p interpolation between the k-points): 10 min on 4 vCPUs (AMD EPYC)."]}}